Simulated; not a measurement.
{"formula": "VNiPt", "space_group": "Pmmn", "property": "relaxed structure and formation energy", "method": {"name": "r²SCAN", "program": "dft", "known_error": "On alloys and other crystals with few anions or none in our tests, it missed measured formation enthalpies by 0.05 eV per atom and volumes by 1.5% on average. Its competing phases and elements may have used any of our builds. Put on one zero, their energies agreed within 0.13 meV per atom in nine of ten, but about one magnetic run in fifty ended in another state."}, "notes": ["A learned potential took the relaxation's first steps, and DFT finished it. No distortion of lower symmetry was looked for, except any that an order of spins or orbitals brings, so the crystal may be unstable against one.", "The values with spin–orbit coupling rest on a further run, with no atom moved. All the others leave it out.", "The hull is built from a list of measured and predicted phases of these elements, in the same method. Most of those were relaxed by a learned potential and then loosely by DFT, which in a few left the potential's cell as it was.", "In our tests the cohesive energies of 22 transition metals missed by 0.4 eV per atom on average, and a compound carries its elements' errors in proportion.", "The states at the Fermi level are averaged over about 0.1 eV.", "The formation energy is relative to bcc V, ferromagnetic fcc Ni and fcc Pt."], "values": {"formation_energy_eV_per_atom": -0.416, "energy_above_hull_meV_per_atom": 63, "cohesive_energy_eV_per_atom": 5.42, "band_gap_eV": 0.0, "states_at_fermi_level_per_eV_per_atom": 0.69, "unenhanced_sommerfeld_coefficient_mJ_per_K2_per_mol_of_atoms": 1.63, "density_g_per_cm3": 13.07, "volume_Å3_per_atom": 12.9, "magnetic_order": "none", "list_of_orders": [{"order": "spins opposed in all of the V–V pairs at 4.29 Å (0.2 μB on V)", "energy_meV_per_magnetic_atom": -3.0}, {"order": "parallel spins (0.2 μB on V)", "energy_meV_per_magnetic_atom": -2.5}, {"order": "no moments", "energy_meV_per_magnetic_atom": 0}], "formation_energy_with_spin_orbit_eV_per_atom": -0.41, "band_gap_with_spin_orbit_eV": 0.0, "states_at_fermi_level_with_spin_orbit_per_eV_per_atom": 0.69, "dimensions_of_bonding": 3, "is_polar": false, "nearest_neighbours_Å": {"V–Ni": 2.38, "Ni–Pt": 2.61}, "neighbours": {"V": "5 Ni (1 at 2.38 and 4 at 2.58 Å), 5 Pt (4 at 2.61 and 1 at 3.06 Å) and 2 V at 2.66 Å [cuboctahedron]", "Ni": "5 V (1 at 2.38 and 4 at 2.58 Å), 6 Ni (4 at 2.50 and 2 at 2.66 Å) and 1 Pt at 2.61 Å [cuboctahedron]", "Pt": "1 Ni at 2.61 Å, 5 V (4 at 2.61 and 1 at 3.06 Å) and 6 Pt (2 at 2.66 and 4 at 2.83 Å) [cuboctahedron]"}, "lowest_mixture_of_other_formulas": [{"formula": "VNi2Pt", "space_group": "I-4m2", "share_of_atoms": 0.667, "formation_energy_eV_per_atom": -0.38, "structure_is_from": "Alexandria"}, {"formula": "VPt", "space_group": "Pmma", "share_of_atoms": 0.333, "formation_energy_eV_per_atom": -0.678, "structure_is_from": "the Materials Project"}], "energy_above_that_mixture_meV_per_atom": 63}, "structure": {"origin_choice": 2, "cell": {"a": 2.661, "b": 3.615, "c": 8.046}, "sites": [["V", "2a", 0.25, 0.25, 0.2272], ["Ni", "2a", 0.25, 0.25, 0.9314], ["Pt", "2a", 0.25, 0.25, 0.6076]], "relaxed_in": "r²SCAN", "before_relaxation": {"source": "a calculated one from the Open Quantum Materials Database", "space_group": "Pmmn", "origin_choice": 2, "cell": {"a": 2.68, "b": 3.635, "c": 8.081}, "sites": [["V", "2a", 0.25, 0.25, 0.2286], ["Ni", "2a", 0.25, 0.25, 0.931], ["Pt", "2a", 0.25, 0.25, 0.6075]]}}, "notes_on_the_results": {"notes": ["Another structure of this formula, one from OQMD in space group Imm2, lies 36 meV per atom below the crystal. That structure has a formation energy of −0.452 eV per atom and 12.8 Å³ per atom, and is listed with 3 atoms in its primitive cell. On its own mesh of k-points, that structure's gap is zero in r²SCAN.", "This is the lowest state found from nine collinear starts. The list's distances and energies, per V, are from rougher runs with fewer k-points, on the structure relaxed from parallel spins. With the two compared states relaxed and with the full k-points, none of them keeps its moments."]}, "run_times": {"relaxation_and_ground_state": ["The learned potential PET-OMat, first guess at the structure, which DFT may not use (6 atoms): 8 s on 4 vCPUs (AMD EPYC).", "r²SCAN single point, 12 runs: from 10 s (6 atoms, 420 k-points, light settings) to 69 s (12 atoms, 220 k-points, spin-polarised, light settings) on 4 vCPUs (Intel Xeon), summing to 5.0 min.", "r²SCAN single point, 7 runs (12 atoms, spin-polarised): from 8 s (224 k-points, light settings) to 29 s (560 k-points) on 16 vCPUs, summing to 1.9 min.", "r²SCAN relaxation (6 atoms, 480 k-points, 6 steps): 25 s on 4 vCPUs (Intel Xeon).", "r²SCAN relaxation, 2 runs (5 steps): 18 s (6 atoms, 1,120 k-points) and 35 s (12 atoms, 560 k-points) on 16 vCPUs (Intel Xeon).", "r²SCAN single point with band energies (6 atoms, 576 k-points, bands at 471 k-points): 7 s on 16 vCPUs (Intel Xeon).", "r²SCAN single point with density of states (6 atoms, 288 k-points, 2,304-point k-mesh for the density of states): 25 s on 4 vCPUs (Intel Xeon).", "r²SCAN+SOC single point with density of states (6 atoms, 288 k-points, 2,304-point k-mesh for the density of states): 31 s on 16 vCPUs (Intel Xeon).", "Together these used 79 vCPU-minutes."]}}